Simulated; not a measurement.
{"stack_from_the_bottom_up": "Ru(0001) | about 3 O atoms per nm² | Rh(111)", "subject": "The electrical resistance and the adhesion of a join that holds foreign atoms, such as an etch, a precursor or the air leaves, as at the floor of a via in a chip's wiring.", "series": ["Ru(0001) | about 3 O atoms per nm² | another conductor (what changes is that conductor, and with it the match of the lattices)", "Rh(111) | about 3 O atoms per nm² | another conductor (what changes is that conductor, and with it the match of the lattices)", "O between Ru(0001) and Rh(111) (what changes is its amount)"], "method": {"structure": "Plane-wave PAW r²SCAN in our DFT code, at 0 K, with a smooth cutoff centred on 540 eV and no spin–orbit coupling. The slab has 91 atoms and 57 Å², with vacuum beyond it and a dipole correction. Its crystals share one plane lattice, at which each bulk was relaxed along the normal. Each lead's outer planes keep that bulk's spacing, and the upper ones move as one block. The rest was relaxed with 12 k-points in the plane and 0.2 eV of Gaussian smearing, without spin.", "search": "The learned potentials PET-MAD-XS and PET-MAD proposed forms, in 1,620 relaxations and short anneals. Those varied each crystal's translation and twin, the foreign atoms' places, and the number of each lead's atoms at its face (by whole formula units), which come from or go to its bulk. The first, independent searches ended 0.00, 0.01, 0.04 and 0.04 J/m² over PET-MAD's lowest, and others went on from their forms, so a lower one may well exist. r²SCAN relaxed 14 forms, and the lowest that kept both leads' crystals whole is given. The faces, their orientation and the repeat were chosen, and the foreign atoms were kept at the join and from forming a gas's molecules, so their loss wasn't tried.", "resistance": "Landauer transmission at zero bias between two semi-infinite perfect crystals, from plane-wave PAW DFT in our DFT code, in r²SCAN, PBEsol and LAK (the meta-GGA of Lebeda, Aschebrock and Kümmel), all on one structure. The junction's potential comes from a slab of 181 atoms, with about 15 Å or more of each crystal, k-points that span 38 Å or more, a Gaussian smearing of 0.1 eV and no search for lower electronic states. Each crystal's potential comes from a bulk run of its own. The plane waves fade out smoothly around 540 eV in r²SCAN, 510 eV in PBEsol and 570 eV in LAK. The conductance per area, G, is averaged over the electrons' energies at 300 K, with the atoms at rest, and is summed over 100 inequivalent k-points in r²SCAN, on a fixed mesh of 14×14. With G₁ and G₂ the perfect crystals' ballistic conductances, the specific resistance is 1/G − (1/G₁ + 1/G₂)/2, a formula that takes the arriving electrons' directions to be randomised. 1 fΩ m² is 10⁻¹⁵ Ω m².", "adhesion": "The work of separation is the least that was found for a cut at the join, with the foreign atoms free to take any place on either face, so a fast crack may need more. The leads' atoms only relax after each such move, though that can rebuild a face. None comes from or goes to the bulk on parting, so the faces keep any vacancies of the join. The potentials relaxed 689 partings, and r²SCAN their best 6. Those came from two independent searches, whose works agreed within 0.01 J/m². They tried other places for the foreign atoms only in cuts that ran among them or within about a plane of the nearest, though then from any depth, and only relaxed the other cuts. Each half keeps the stack's plane lattice, and was shaken and relaxed by r²SCAN, with no other search for reconstructions. The energies are single points with 28 k-points and 0.15 eV of smearing, extrapolated to none, each with a search for lower electronic states, which tries other magnetic orders in r²SCAN only. PBEsol and RPBE use r²SCAN's structures, scaled evenly to their own mean volume of the two leads."}, "checks_and_errors": {"resistance": "This method missed its lab check. On sharp joins of 27 pairs of elemental metals, the main method differed from the resistances measured in cold, mostly sputtered multilayers by a factor of 1.8 on average, with 16 too high, and several off by over threefold. A magnet counted by a quarter of the sum of its two spins' resistances. Without the 4 pairs that mix most in those samples the mean factor was 1.6. Where two pairs' measurements differ by over 75%, it ordered them rightly 83% of the time. Through a layer of h-BN it was many orders of magnitude under the one measurement, whose transferred sheet may not have been in clean contact. We found no usable measurement for a conducting liner, a residue or a compound's join. As a second code, SIESTA with TBtrans repeated 88 of our smaller junctions in PBEsol, on the same structures and by the same formula. Of those, 53 had a liner or residue, and 81 were drawn at random. It gave no result on 2 more. It hadn't finished 2 more. Our DFT code's whole resistance differed from SIESTA's by a median 1.9%, and by at most 17%.", "adhesion": "Works of adhesion missed our lab check, on 12 similar pairs, nearly all with Cu. Clean cells at 0 K differed from the measurements, most of which were made hot, by 99% of their size on average (10 too high).", "our_tests_of_these_stacks": "In 12 stacks, longer leads with refined k-points moved the resistance by under 4%, but by 9% through graphene. In eight, denser k-points moved the work by under 1%. The structure is far less sure. Nearly tied forms have differed twofold in resistance. In ten such joins a repeat of 1.6 to 2 times the area, with nearly the same amount, changed the resistance by a median 11% and by up to 33%. It changed the work by a median 11% and by up to 43%, except that the weakest join's doubled. Those changes include any misses of the searches. In 12 drawn at random, a search of twice the effort from another seed ended over 0.01 J/m² lower twice and higher twice, by up to 0.09 J/m² (about 4% of a typical work). ", "limits": "A join with foreign atoms is in the lowest form that was found with the conductors' faces free to rearrange, and not as a process would leave it. Leads of one conductor are aligned or twinned, so their clean join has no ordinary grain boundary and little or no resistance, whereas two conductors' has its own. The repeat is too small for wide islands. Semilocal functionals can make an oxide or a halide conduct too well."}, "layers_in_r²SCAN": {"lower Ru": {"crystal": "hcp", "surface_cells": 9, "principal_strains_in_the_plane_percent": [-0.3, -0.3], "strain_along_the_normal_percent": 0.2}, "O": {"atoms": {"O": 2}, "atoms_per_nm2": 3.5, "range_of_their_heights_A": 2.35}, "upper Rh": {"crystal": "fcc", "surface_cells": 9, "principal_strains_in_the_plane_percent": [0.3, 0.3], "strain_along_the_normal_percent": -0.2, "least_angle_between_its_closest_rows_and_those_of_the_crystal_below_deg": 0}, "atoms_added_to_the_lower_and_the_upper_lead's_perfect_face": [0, -1]}, "resistance": {"by_method": {"r²SCAN": {"specific_resistance_fOhm_m2": 0.423, "conductance_per_fOhm_m2": 1.058, "perfect_crystal's_ballistic_conductance_per_fOhm_m2": {"lower Ru": 1.71, "upper Rh": 2.18}, "percent_of_channels_reflected": {"lower Ru": 38.2, "upper Rh": 51.4}, "percent_that_must_reflect_for_want_of_a_channel_at_the_same_wavevector_of_this_cell": {"lower Ru": 0.0, "upper Rh": 22.0}, "change_in_the_resistance_on_every_other_k_point_percent": -2.4}, "PBEsol": {"specific_resistance_fOhm_m2": 0.416, "conductance_per_fOhm_m2": 1.064, "perfect_crystal's_ballistic_conductance_per_fOhm_m2": {"lower Ru": 1.7, "upper Rh": 2.17}, "percent_of_channels_reflected": {"lower Ru": 37.6, "upper Rh": 51.0}, "percent_that_must_reflect_for_want_of_a_channel_at_the_same_wavevector_of_this_cell": {"lower Ru": 0.0, "upper Rh": 22.0}, "change_in_the_resistance_on_every_other_k_point_percent": -1.8}, "LAK": {"specific_resistance_fOhm_m2": 0.437, "conductance_per_fOhm_m2": 1.05, "perfect_crystal's_ballistic_conductance_per_fOhm_m2": {"lower Ru": 1.73, "upper Rh": 2.21}, "percent_of_channels_reflected": {"lower Ru": 39.2, "upper Rh": 52.5}, "percent_that_must_reflect_for_want_of_a_channel_at_the_same_wavevector_of_this_cell": {"lower Ru": 1.0, "upper Rh": 22.0}, "change_in_the_resistance_on_every_other_k_point_percent": -2.5}}, "range_across_methods_as_percent_of_their_mean": 4.8, "what_it_adds_to_a_via_of_10_by_10_nm_in_r²SCAN_ohm": 4.23}, "adhesion": {"the weakest cut": {"work_of_separation_J_m2": {"r²SCAN": 3.31, "PBEsol": 3.61, "RPBE": 2.46}, "O_atoms_on_each_half": {"lower": 0, "upper": 2}, "outer_layers_of_each_relaxed_half_ending_at_its_face": {"lower": "9 Ru / 9 Rh", "upper": "9 Rh / 8 Rh / 2 O"}, "work_functions_of_the_parted_faces_in_r²SCAN_eV": {"lower half": 5.05, "upper half": 5.52}}}, "other_low_forms": [{"r²SCAN_energy_over_the_given_form_J_m2": 0.005, "r²SCAN_specific_resistance_fOhm_m2": 0.388, "spin": "Unlike the given form's, its transmission has moments of up to 0.2 μB."}, {"r²SCAN_energy_over_the_given_form_J_m2": 0.017, "r²SCAN_specific_resistance_fOhm_m2": 0.418}], "with_copper_for_comparison": {"Cu(111) | about 3 O atoms per nm² | Cu(111)": {"specific_resistance_fOhm_m2": {"r²SCAN": 0.345, "PBEsol": 0.337, "LAK": 0.352}, "work_of_separation_J_m2": {"r²SCAN": 2.54, "PBEsol": 2.65, "RPBE": 1.66}}}, "bonds_and_charges_in_r²SCAN": {"O": {"its_atoms": {"O": {"atoms": 2, "mean_bader_charge_e": -0.82, "mean_hirshfeld_moment_muB": 0.01}}, "their_neighbours": {"O-O": {"shortest_A": 2.35}, "O-Ru": {"shortest_A": 1.94, "within_2.53_A": {"for_each_atom": 1.5, "mean_A": 1.94}}, "O-Rh": {"shortest_A": 1.93, "within_2.5_A": {"for_each_atom": 1.5, "mean_A": 1.93}}}, "the_leads'_atoms_within_its_range_of_heights": {"Rh": {"atoms": 8, "mean_bader_charge_e": -0.03, "mean_hirshfeld_moment_muB": 0.15}}, "the_leads'_atoms_that_it_touches_beyond_that_range": {"Ru": {"atoms": 3, "mean_bader_charge_e": 0.29, "mean_hirshfeld_moment_muB": 0.02}, "Rh": {"atoms": 3, "mean_bader_charge_e": 0.22, "mean_hirshfeld_moment_muB": -0.01}}}, "the leads' deeper relaxed planes": {"lower Ru": {"Ru": {"atoms": 18, "mean_bader_charge_e": 0.0, "mean_hirshfeld_moment_muB": 0.0}}, "upper Rh": {"Rh": {"atoms": 15, "mean_bader_charge_e": -0.01, "mean_hirshfeld_moment_muB": -0.04}}}, "net_bader_charge_e_per_nm2": {"O": -2.9}}, "notes": ["From the bottom up, the repeat's layers of atoms around the O are 9 Ru / 9 Ru / 1 O / 8 Rh / 1 O / 9 Rh / 9 Rh, with 2.1, 1.1, 1.1, 1.2, 1.0 and 2.2 Å between their mean heights. The plane there that the fewest bonds between the leads' atoms cross has 89% as many as in the lower crystal, counting a bond as fading from 2.77 to 3.09 Å.", "On parting, 1 Rh of the leads moved by over 1 Å (up to 2.8), and the work includes whatever that rebuilding gains.", "r²SCAN found moments of up to 0.4 μB in the stack, 0.2 μB in the lower half and 0.6 μB in the upper half, counting the slab's far faces. The other methods' single points lost them, so those moments may be an artefact of r²SCAN."], "structure": {"about": "The relaxed slab. Its first 18 atoms and its next 18 are perfect crystal, which the lower and the upper lead continue.", "cell_A": [[8.0879, 0.0, 0.0], [-4.0439, 7.0043, 0.0], [0.0, 0.0, 33.0]], "atoms_A": [["Ru", 0.0, 0.0, 8.635], ["Ru", -1.348, 2.335, 8.635], ["Ru", -2.696, 4.67, 8.635], ["Ru", 2.696, 0.0, 8.635], ["Ru", 1.348, 2.335, 8.635], ["Ru", 0.0, 4.67, 8.635], ["Ru", 5.392, 0.0, 8.635], ["Ru", 4.044, 2.335, 8.635], ["Ru", 2.696, 4.67, 8.635], ["Ru", -2.696, 6.226, 6.5], ["Ru", 0.0, 1.557, 6.5], ["Ru", -1.348, 3.891, 6.5], ["Ru", 0.0, 6.226, 6.5], ["Ru", 2.696, 1.557, 6.5], ["Ru", 1.348, 3.891, 6.5], ["Ru", 2.696, 6.226, 6.5], ["Ru", 5.392, 1.557, 6.5], ["Ru", 4.044, 3.891, 6.5], ["Rh", -2.695, 4.671, 23.804], ["Rh", 0.001, 4.671, 23.804], ["Rh", 2.697, 4.671, 23.804], ["Rh", 4.045, 2.336, 23.804], ["Rh", -1.347, 2.336, 23.804], ["Rh", 1.349, 2.336, 23.804], ["Rh", 2.697, 0.002, 23.804], ["Rh", 5.393, 0.002, 23.804], ["Rh", 0.001, 0.002, 23.804], ["Rh", 4.045, 3.893, 25.994], ["Rh", -1.347, 3.893, 25.994], ["Rh", 1.349, 3.893, 25.994], ["Rh", 2.697, 1.558, 25.994], ["Rh", 5.393, 1.558, 25.994], ["Rh", 0.001, 1.558, 25.994], ["Rh", -2.695, 6.228, 25.994], ["Rh", 0.001, 6.228, 25.994], ["Rh", 2.697, 6.228, 25.994], ["Ru", -2.7, 6.225, 15.027], ["Ru", 0.056, 1.527, 15.021], ["Ru", -1.346, 3.958, 15.02], ["Ru", 0.007, 6.225, 15.027], ["Ru", 2.698, 1.564, 15.026], ["Ru", 1.359, 3.899, 15.036], ["Ru", 2.698, 6.217, 15.036], ["Ru", 5.339, 1.527, 15.021], ["Ru", 4.036, 3.899, 15.036], ["Ru", -0.001, 0.0, 12.92], ["Ru", -1.347, 2.336, 12.876], ["Ru", -2.696, 4.67, 12.92], ["Ru", 2.697, 0.001, 12.908], ["Ru", 1.349, 2.338, 12.92], ["Ru", 0.003, 4.67, 12.92], ["Ru", 5.396, 0.0, 12.92], ["Ru", 4.046, 2.338, 12.92], ["Ru", 2.697, 4.671, 12.906], ["Ru", -2.695, 6.227, 10.764], ["Ru", 0.004, 1.555, 10.762], ["Ru", -1.347, 3.896, 10.762], ["Ru", 0.001, 6.227, 10.764], ["Ru", 2.697, 1.557, 10.765], ["Ru", 1.35, 3.893, 10.754], ["Ru", 2.697, 6.225, 10.754], ["Ru", 5.389, 1.555, 10.762], ["Ru", 4.043, 3.893, 10.754], ["Rh", 1.335, 6.979, 17.195], ["Rh", -4.028, 6.979, 17.195], ["Rh", 2.697, 0.001, 17.19], ["Rh", 2.697, 4.672, 17.191], ["Rh", -2.713, 4.697, 17.195], ["Rh", 0.02, 4.697, 17.195], ["Rh", 1.381, 2.338, 17.196], ["Rh", 4.014, 2.338, 17.196], ["Rh", -0.001, 6.229, 19.433], ["Rh", 2.697, 6.214, 19.403], ["Rh", -2.692, 6.229, 19.433], ["Rh", -1.347, 4.003, 19.419], ["Rh", 1.361, 3.898, 19.403], ["Rh", 4.033, 3.898, 19.403], ["Rh", 5.297, 1.502, 19.421], ["Rh", 0.098, 1.502, 19.421], ["Rh", 2.697, 1.553, 19.433], ["Rh", -1.347, 5.444, 21.643], ["Rh", 1.351, 5.445, 21.63], ["Rh", 4.043, 5.445, 21.63], ["Rh", 5.391, 3.113, 21.646], ["Rh", 0.003, 3.113, 21.646], ["Rh", 2.697, 3.115, 21.63], ["Rh", 4.045, 0.777, 21.642], ["Rh", 6.741, 0.775, 21.646], ["Rh", 1.349, 0.777, 21.642], ["O", -1.347, 2.334, 18.439], ["O", -1.346, 2.339, 16.09]]}, "run_times": ["r²SCAN relaxation of a bulk crystal, in our DFT code, 2 runs (1 to 2 atoms): 5 to 13 s each on 8 vCPUs (AMD EPYC).", "r²SCAN relaxation of the bulk crystals on their common plane lattice, in our DFT code (1 atoms): 24 s on 16 vCPUs (AMD EPYC).", "search for the stack's forms with the learned potentials PET-MAD-XS and PET-MAD, 7 runs (91 atoms): 961 to 1,839 s each on 16 vCPUs (AMD EPYC).", "r²SCAN relaxation of the stack, in our DFT code, 14 runs (90 to 92 atoms): 264 to 1,889 s each on 16 vCPUs (AMD EPYC, Intel Xeon).", "r²SCAN single point of a strained bulk crystal, in our DFT code, 2 runs (1 to 2 atoms): 24 to 25 s each on 16 vCPUs (AMD EPYC).", "r²SCAN single point, in our DFT code, in which at least one calculation stopped for want of memory, 3 runs: 812 to 883 s each on 16 vCPUs (AMD EPYC).", "r²SCAN single point, in our DFT code, 3 runs (91 atoms): 1,360 to 4,278 s each on 32 vCPUs (AMD EPYC, AMD EPYC 9755, Intel Xeon).", "search for the weakest cut with the learned potentials PET-MAD-XS and PET-MAD, 2 runs (91 atoms): 173 to 177 s each on 16 vCPUs (Intel Xeon).", "r²SCAN relaxation of one of the parted halves, in our DFT code, 13 runs (36 to 55 atoms): 51 to 1,014 s each on 16 vCPUs (AMD EPYC, Intel Xeon).", "r²SCAN single point, in our DFT code, 3 runs (37 to 54 atoms): 496 to 2,586 s each on 16 vCPUs (AMD EPYC, Intel Xeon).", "PBEsol relaxation of a bulk crystal, in our DFT code, 2 runs (1 to 2 atoms): 4 to 8 s each on 16 vCPUs (AMD EPYC).", "PBEsol single point, in our DFT code, 2 runs (37 to 54 atoms): 227 to 427 s each on 16 vCPUs (AMD EPYC, Intel Xeon).", "RPBE relaxation of a bulk crystal, in our DFT code, 2 runs (1 to 2 atoms): 6 s each on 16 vCPUs (AMD EPYC).", "RPBE single point, in our DFT code, 2 runs (37 to 54 atoms): 219 to 857 s each on 16 vCPUs (AMD EPYC 9R45, Intel Xeon).", "PBEsol single point, in our DFT code (91 atoms): 22 s on one H100.", "RPBE single point, in our DFT code (91 atoms): 36 s on one H100.", "r²SCAN transmission in our DFT code, 3 runs (181 atoms): 115 to 285 s each on one H100.", "PBEsol transmission in our DFT code (181 atoms): 106 s on one H100.", "LAK transmission in our DFT code (181 atoms): 126 s on one H100."]}